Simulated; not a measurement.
{"formula": "KSb", "space_group": "P2_12_12_1", "property": "orbital make-up of the electronic states", "method": {"name": "r²SCAN+rVV10, with Löwdin's projections of the states", "program": "our DFT code", "known_error": "In our tests on 61 crystals, our DFT code and VASP agreed within 0.05 eV on a centre and 1 point on a share nine times in ten, but another choice of orbitals often changes a share by 10 to 60% of itself, and typically moves a centre by 0.1 eV, or by 0.3 for an early metal's d and 0.7 for a metal's p."}, "notes": ["Our DFT code projects the states on free atoms' orbitals, made orthogonal by Löwdin's method, and our own script averages over energy, so counts and shares are approximate.", "A shell's centre is the mean energy of the middle 80% of its filled states, over all its element's atoms, and its marks are the means around their 10% and 90% points. Its count includes its share of the bonds, so a formally empty shell has one too.", "Energies are from the valence-band top, and states are counted down to −17 eV. A shell may have gaps between its marks, so its centre is a mean and needn't be a level. Weight in a distant band can pull a mark far out, and the centre too.", "The shares of the highest filled and the lowest empty state are means over any states that are degenerate with them. Those within 0.3 eV can differ, since a flatter band nearby can outweigh that state.", "The rest of the states lies in shells that aren't named, such as most elements' outer s, or in no orbital, as between the atoms. Most metals' empty p shells aren't projected on, so their neighbours' counts and shares take in part of that weight.", "These states are calculated without spin–orbit coupling, which would split Sb 5p.", "The remaining notes are on the crystal's structure and ground state.", "Without spin–orbit coupling, a narrow gap in r²SCAN+rVV10 of a compound of Sb, Te, Hg or Tl can be too wide as well as too narrow."], "structure": {"cell": {"a": 6.988, "b": 7.051, "c": 12.355}, "sites": [["K", "4a", 0.0942, 0.0955, 0.0796], ["K", "4a", 0.1714, 0.3435, 0.7107], ["Sb", "4a", 0.093, 0.5439, 0.9639], ["Sb", "4a", 0.1727, 0.1657, 0.3731]], "relaxed_in": "r²SCAN+rVV10", "starting_structure": "a calculated one from the Alexandria database"}, "values": {"filled_shells": {"K 3p": {"electrons_per_atom": 6.0, "centre_eV": -14.82, "lower_mark_eV": -14.9, "upper_mark_eV": -14.7}, "Sb 5s": {"electrons_per_atom": 1.7, "centre_eV": -8.75, "lower_mark_eV": -10.6, "upper_mark_eV": -5.6}, "Sb 5p": {"electrons_per_atom": 3.9, "centre_eV": -1.9, "lower_mark_eV": -4.9, "upper_mark_eV": -0.5}}, "shares_within_0.3_eV_of_the_valence_band_top_percent": {"Sb 5p": 89, "Sb 5s": 1, "the rest": 9}, "shares_within_0.3_eV_of_the_conduction_band_bottom_percent": {"Sb 5p": 58, "Sb 5s": 14, "the rest": 29}, "shares_of_the_highest_filled_state_percent": {"Sb 5p": 92, "Sb 5s": 1, "the rest": 7}, "shares_of_the_lowest_empty_state_percent": {"Sb 5p": 54, "Sb 5s": 15, "the rest": 31}}, "ground_state": {"method": "r²SCAN+rVV10", "program": "our DFT code", "energy_above_hull_meV_per_atom": 0, "magnetic_order": "none"}, "notes_on_the_results": {"notes": ["The highest energy at which K 3p holds most of the states is −14.67 eV, and the next band begins 3.90 eV above that."]}, "run_times": {"this_property": ["Our DFT code, r²SCAN+rVV10 single point with density of states (16 atoms, 60 k-points, 320-point k-mesh for the density of states): 1.9 min on 16 vCPUs (Intel Xeon)."]}}